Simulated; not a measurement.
{"formula": "MgHfPt2Bi2", "space_group": "I-42d", "property": "relaxed structure and formation energy", "method": {"name": "r²SCAN", "program": "dft", "known_error": "On compounds other than oxides and halides in our tests, it missed measured formation enthalpies by 0.06 eV per atom and volumes by 1.6% on average. Its competing phases and elements may have used any of our builds. Put on one zero, their energies agreed within 0.13 meV per atom in nine of ten, but about one magnetic run in fifty ended in another state."}, "notes": ["A learned potential took the relaxation's first steps, and DFT finished it. No distortion of lower symmetry was looked for, except any that an order of spins or orbitals brings, so the crystal may be unstable against one.", "The values with spin–orbit coupling rest on a further run, with no atom moved. All the others leave it out. In our tests on four compounds of Pb, formation energies lay 0.12 eV per atom below measured enthalpies on average without the coupling, and 0.03 below with it.", "The hull is built from a list of measured and predicted phases of these elements, in the same method. Most of those were relaxed by a learned potential and then loosely by DFT, which in a few left the potential's cell as it was.", "In our tests the cohesive energies of 22 transition metals missed by 0.4 eV per atom on average, and a compound carries its elements' errors in proportion.", "Without spin–orbit coupling, which lowers free atoms of Tl, Pb, Bi and Po, the cohesive energy is too high.", "Our list of phases has no other structure of this formula, so none was compared."], "caution": "Some of these results are doubtful; see the notes after them.", "structure": {"cell": {"a": 6.478, "c": 12.983}, "sites": [["Mg", "4a", 0, 0, 0], ["Hf", "4b", 0, 0, 0.5], ["Pt", "8d", 0.2696, 0.25, 0.125], ["Bi", "8c", 0, 0, 0.2426]], "relaxed_in": "r²SCAN", "before_relaxation": {"source": "a calculated one from the Open Quantum Materials Database", "space_group": "I-42d", "cell": {"a": 6.513, "c": 13.051}, "sites": [["Mg", "4a", 0, 0, 0], ["Hf", "4b", 0, 0, 0.5], ["Pt", "8d", 0.2683, 0.25, 0.125], ["Bi", "8c", 0, 0, 0.2433]]}}, "values": {"formation_energy_eV_per_atom": -0.718, "energy_above_hull_meV_per_atom": 0, "cohesive_energy_eV_per_atom": 4.72, "band_gap_eV": 0.0, "states_at_fermi_level_per_eV_per_atom": 0.05, "unenhanced_sommerfeld_coefficient_mJ_per_K2_per_mol_of_atoms": 0.11, "density_g_per_cm3": 12.32, "volume_Å3_per_atom": 22.7, "magnetic_order": "none", "formation_energy_with_spin_orbit_eV_per_atom": -0.658, "band_gap_with_spin_orbit_eV": 0.0, "states_at_fermi_level_with_spin_orbit_per_eV_per_atom": 0.05, "dimensions_of_bonding": 3, "is_polar": false, "nearest_neighbours_Å": {"Hf–Pt": 2.74, "Pt–Bi": 2.79, "Mg–Pt": 2.88}, "neighbours": {"Mg": "4 Pt at 2.88 Å and 6 Bi (2 at 3.15 and 4 at 3.24 Å)", "Hf": "4 Pt at 2.74 Å and 6 Bi (4 at 3.24 and 2 at 3.34 Å)", "Pt": "2 Hf at 2.74 Å, 4 Bi (2 at 2.79 and 2 at 2.83 Å) and 2 Mg at 2.88 Å", "Bi": "4 Pt (2 at 2.79 and 2 at 2.83 Å), 3 Mg (1 at 3.15 and 2 at 3.24 Å) and 3 Hf (2 at 3.24 and 1 at 3.34 Å)"}, "lowest_mixture_of_other_formulas": [{"formula": "Mg5HfPt6", "space_group": "Cmmm", "share_of_atoms": 0.4, "formation_energy_eV_per_atom": -0.962, "structure_is_from": "Alexandria"}, {"formula": "Bi", "share_of_atoms": 0.333}, {"formula": "HfPt", "space_group": "Cmcm", "share_of_atoms": 0.267, "formation_energy_eV_per_atom": -1.221, "structure_is_from": "the Materials Project"}], "energy_above_that_mixture_meV_per_atom": -7}, "notes_on_the_results": {"notes": ["The states at the Fermi level are averaged over about 0.1 eV. Its bands overlap so little that this average may be what gives it most of them, so they and the Sommerfeld coefficient are only rough.", "The formation energy is relative to hcp Mg, hcp Hf, fcc Pt and rhombohedral Bi.", "No moments survive from a start with parallel spins.", "It has no gap, as the valence and conduction bands overlap, by at least 0.03 eV.", "With spin–orbit coupling it has no gap, as the valence and conduction bands touch. Without it there is none, as they overlap by at least 0.03 eV.", "Its bands, in r²SCAN, touch or overlap only slightly, and that functional can close a real gap."]}, "run_times": {"relaxation_and_ground_state": ["The learned potential PET-MAD, first guess at the structure, which DFT may not use (12 atoms): 16 s on 4 vCPUs (AMD EPYC).", "r²SCAN single point, 5 runs (12 atoms): from 18 s (128 k-points) to 25 s (147 k-points) on 4 vCPUs (Intel Xeon), summing to 1.7 min.", "r²SCAN relaxation (12 atoms, 75 k-points, 5 steps): 29 s on 4 vCPUs (Intel Xeon).", "r²SCAN single point with band energies, 4 runs (12 atoms, 75 k-points): from 19 s (bands at 12 k-points) to 39 s (bands at 62 k-points) on 4 vCPUs (Intel Xeon), summing to 2.0 min.", "r²SCAN single point with band energies (12 atoms, 75 k-points, bands at 281 k-points): 27 s on 16 vCPUs (AMD EPYC).", "r²SCAN single point with density of states (12 atoms, 75 k-points, 600-point k-mesh for the density of states): 1.7 min on 4 vCPUs (Intel Xeon).", "r²SCAN+SOC single point with density of states (12 atoms, 75 k-points, 600-point k-mesh for the density of states): 1.8 min on 16 vCPUs (AMD EPYC).", "r²SCAN+SOC single point with band energies (12 atoms, 75 k-points, bands at 11 k-points): 15 s on 16 vCPUs (AMD EPYC).", "Together these used 65 vCPU-minutes."]}}